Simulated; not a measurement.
{"formula": "Tl3MoBr7", "space_group": "Cm", "property": "band gap", "method": {"name": "HSE06, without phonons or spin–orbit coupling", "program": "dft", "known_error": "In our one test on a magnet of a 4d or 5d metal HSE06's gap was about 2 eV wider than the measured one, and in 44 magnetic insulators of 3d metals it missed by 0.7 eV on average."}, "notes": ["Whether the gap is direct is judged in the zone of the magnetic cell, which is twice as large as the crystal's primitive cell and folds its bands.", "Spin–orbit coupling, which is left out, may narrow or close this gap.", "In our tests on 202 insulators with thallium, it took 0.15 eV off the gap in the median, and up to 1.0.", "HSE06 with spin–orbit coupling isn't set up here for magnets.", "An atomic sphere holds only a third to three quarters of a 4d or 5d ion's spin.", "The remaining notes are on the crystal's structure and ground state.", "r²SCAN+U+rVV10 can choose the wrong magnetic order, or give one to a crystal that really has none."], "caution": "The crystal's structure or ground state is in some doubt; see the notes after the results.", "values": {"band_gap_eV": 0.25, "gap_type": "direct", "least_direct_gap_eV": 0.25, "band_gap_with_spin_orbit_eV": null, "sizes_of_the_largest_moments_within_atomic_spheres_μB": {"Mo": 2.11, "Br": 0.18}}, "structure": {"cell": {"a": 9.257, "b": 10.574, "c": 7.208, "beta": 101.78}, "sites": [["Tl", "2a", 0, 0, 0], ["Tl", "4b", -0.0053, 0.2731, 0.5132], ["Mo", "2a", 0.4949, 0, 0.0147], ["Br", "2a", 0.3348, 0, 0.2749], ["Br", "2a", 0.6545, 0, 0.7543], ["Br", "2a", 0.994, 0, 0.5161], ["Br", "4b", 0.1631, 0.3222, 0.1956], ["Br", "4b", 0.3259, 0.1774, 0.8331]], "relaxed_in": "r²SCAN+U+rVV10 (U = 2.7 eV on Mo)", "starting_structure": "a calculated one from the Alexandria database"}, "ground_state": {"method": "r²SCAN+U+rVV10", "program": "dft", "energy_above_hull_meV_per_atom": 52, "band_gap_eV": 0.06, "band_gap_with_spin_orbit_eV": 0.0, "magnetic_order": "antiferromagnetic", "kind_of_order_is_decided_in_this_method": false}, "notes_on_the_results": {"notes": ["The remaining notes are on the crystal's structure and ground state.", "The crystal's relaxation moved far from the starting structure.", "The magnetic order is undecided, since the lowest states are too close to rank with confidence.", "The gap in r²SCAN+U+rVV10 may be too narrow, but a U on Mo or W can also open a gap in a crystal that is really a metal."]}, "run_times": {"this_property": ["HSE06 single point with band energies, 4 runs (22 atoms, 12 k-points, spin-polarised): from 34 s to 99 s (both of those: bands at 5 k-points) on 32 vCPUs, summing to 4.1 min.", "PBEsol+U single point, 6 runs (22 atoms, 4 k-points, spin-polarised): 16 to 26 s each on 4 vCPUs (Intel Xeon), summing to 2.3 min.", "PBEsol+U search for the lowest filling of the orbitals (22 atoms, 4 k-points, spin-polarised, light settings): 30 s on 4 vCPUs (Intel Xeon).", "Together these used 2.4 vCPU-hours."]}}